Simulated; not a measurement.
{"formula": "Sn4OF6", "space_group": "P2_12_12_1", "property": "band gap under pressure", "method": {"name": "r²SCAN, from cells of slightly less and more volume with the shape and atoms relaxed, at 0 K", "program": "dft", "known_error": "In our tests of r²SCAN on nine mostly stiff crystals without moments, the gap's dE/d ln V was on average 1.0 eV from the measured one and its dE/dP 7 meV per GPa, though a soft crystal's error per GPa can be many times that."}, "notes": ["The slopes leave out spin–orbit coupling, which can change them.", "The remaining notes are on the crystal's structure and ground state.", "The gap of a halide in r²SCAN is typically 25 to 35% too narrow, by our tests."], "values": {"gap_slope_with_pressure_meV_per_GPa": -232, "gap_slope_with_log_volume_eV": 3.03, "least_direct_gap_slope_with_log_volume_eV": 2.45, "hydrostatic_bulk_modulus_GPa": 13.1}, "structure": {"cell": {"a": 4.944, "b": 10.813, "c": 16.081}, "sites": [["Sn", "4a", 0.0374, 0.0288, 0.1911], ["Sn", "4a", 0.0357, 0.7004, 0.681], ["Sn", "4a", 0.0367, 0.9118, 0.5138], ["Sn", "4a", 0.1404, 0.3064, 0.5912], ["O", "4a", 0.1652, 0.8685, 0.6332], ["F", "4a", 0.1326, 0.7879, 0.7954], ["F", "4a", 0.1481, 0.2373, 0.9662], ["F", "4a", 0.1507, 0.5261, 0.4255], ["F", "4a", 0.153, 0.7205, 0.2978], ["F", "4a", 0.1988, 0.1209, 0.6194], ["F", "4a", 0.2284, 0.7641, 0.9644]], "relaxed_in": "r²SCAN", "starting_structure": "a calculated one from the Materials Project"}, "ground_state": {"method": "r²SCAN", "program": "dft", "energy_above_hull_meV_per_atom": 0, "band_gap_eV": 3.4, "band_gap_with_spin_orbit_eV": 3.38, "magnetic_order": "none"}, "notes_on_the_results": {"notes": ["With 2% less and more volume (steps of 0.02 in ln V), and the shape and atoms relaxed, the pressure changes by +0.28 and −0.24 GPa, which is a bulk modulus of 13.1 GPa. Each 1% of volume changes a by 0.22%, b by 0.43% and c by 0.35%.", "The r²SCAN gap changes by −62 meV when squeezed and by +59 meV when stretched, so dE/d ln V is 3.03 eV and dE/dP is −232.4 meV per GPa.", "The least direct gap changes by −50 meV when squeezed and by +48 meV when stretched, so its dE/d ln V is 2.45 eV and its dE/dP is −187.5 meV per GPa."]}, "run_times": {"this_property": ["r²SCAN relaxation in a fixed cell, 8 runs (44 atoms, 48 k-points): from 50 s (3 steps) to 2.5 min (7 steps) on 16 vCPUs (AMD EPYC), summing to 11 min.", "r²SCAN single point with band energies, 3 runs (44 atoms, bands at 49 k-points): from 45 s (12 k-points) to 58 s (16 k-points) on 16 vCPUs (AMD EPYC), summing to 2.6 min.", "Together these used 3.7 vCPU-hours."]}}